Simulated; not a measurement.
{"material": "amorphous Ag₁₃Si₁₀Te₆₇Se₁₀", "family": "selector and phase-change alloys", "design": {"base": "Te", "second": "Se", "second_percent": 10, "third": "Si", "third_percent": 10, "fourth": "Ag", "fourth_percent": 13}, "nominal_atomic_percent": {"Ag": 13.0, "Se": 10.0, "Si": 10.0, "Te": 67.0}, "method": "One cell of this glass, which learned potentials quenched from the melt and DFT then relaxed. One cell's values scatter about the glass's. The melts were cooled under a load, which was chosen to bring six trial glasses near their measured densities. So fast a quench leaves more disorder than a real glass has, and the composition may really crystallise or unmix. VASP then calculated the cells in r²SCAN+rVV10 at one k-point, without spin. A cell counts as relaxed if no force is over 0.15 eV/Å. A learned potential proposes how the ions follow a strain or a field, and directions in which it slides are pinned. That can leave one cell's modulus a fifth too high. The moduli are Voigt's averages, an upper bound. Neighbours are counted within 0.4 Å of the sum of their covalent radii but not across four-membered rings, and their means are over the atoms. The mean bond length averages each kind of bond's median. The formation energy is from the elements' crystals and molecules, whose runs had their own cutoff and k-meshes, with no correction. The electrons' responses are plain r²SCAN's. The spectrum is of independent electrons on a finer mesh, with the empty bands raised by HSE06's shift. Tauc's line is fitted where α is 100,000 to 400,000 per cm. The index is at 1550 nm, from that spectrum alone. The index leaves out the defects' absorption, below the Tauc gap or under 0.25 eV in r²SCAN. A nearly gapless cell's index can be a fifth from the others'.", "check_against_measurements": {"summary": "Against measurements on chalcogenide films and glasses, this method's mean error, and its root-mean-square error in a change, were: density 3% low and 4% (32 cases, and 1 with no value); Young's modulus 14% low and 20% (32 cases); index 7% high and 11% (18 cases); dielectric constant κ 4% high and 24% (8 cases, and 2 with no value); Tauc gap 22% low and 29% (27 cases). Over amorphous materials of all sorts, they were 1% high and 2% for 50 bond lengths, and 1% high and 13% for 53 coordination numbers. Between like materials the Tauc gap did no better than predicting no change. There were too few cases to judge dielectric constant κ. No formation energy or thermal conductivity was compared.", "properties": {"density": {"bar": "met", "least_change_taken_as_resolved": "10%"}, "Young's modulus": {"bar": "missed, with an error in a change of 20%, against a bar of 13% and 44% for predicting no change", "least_change_taken_as_resolved": "22%"}, "refractive index": {"bar": "missed, with an error in a change of 11%, against a bar of 3.5% and 22% for predicting no change", "least_change_taken_as_resolved": "13%"}, "mean bond length": {"bar": "missed, with an error in a change of 2.7% among films, against a bar of 2% and 22% for predicting no change", "least_change_taken_as_resolved": "4%"}, "mean coordination number": {"bar": "missed, with an error in a change of 13% (15% among films), against a bar of 10% and 69% for predicting no change", "least_change_taken_as_resolved": "17%"}}, "failed": {"Tauc gap, between like materials": "an error in a change of 29%, against a bar of 9% and 24% for predicting no change"}}, "atoms_in_the_cell": {"Ag": 14, "Se": 10, "Si": 10, "Te": 69}, "density_g_per_cm3": 5.812, "youngs_modulus_gpa": 25.551, "mean_coordination": 3.184, "mean_bond_length_angstrom": 2.755, "formation_energy_ev_per_atom": 0.02, "bulk_modulus_gpa": 24.311, "shear_modulus_gpa": 9.643, "failures": [], "structure_from_the_learned_potential": {"cubic_cell_side_angstrom": 14.673, "positions_angstrom": {"Ag": [[5.919, 6.103, 2.672], [10.777, 6.419, 9.524], [13.999, 14.33, 13.207], [11.041, 14.229, 12.857], [13.398, 11.18, 1.126], [2.357, 4.401, 3.566], [8.304, 11.188, 0.429], [6.325, 13.949, 10.454], [9.973, 3.175, 14.535], [11.072, 9.388, 0.942], [8.238, 2.719, 10.652], [4.016, 6.703, 7.59], [1.01, 1.634, 6.272], [8.078, 7.591, 8.588]], "Se": [[8.612, 4.769, 12.213], [12.763, 13.039, 11.123], [1.48, 12.073, 5.777], [8.789, 0.959, 13.656], [3.023, 8.926, 6.424], [13.879, 9.167, 6.544], [2.485, 3.618, 7.403], [11.146, 5.322, 0.743], [13.408, 7.428, 9.95], [9.718, 4.174, 8.447]], "Si": [[2.017, 1.382, 10.277], [6.786, 5.91, 11.465], [1.21, 10.158, 7.04], [13.465, 9.442, 8.781], [4.82, 11.478, 12.397], [1.959, 10.219, 0.045], [8.826, 0.617, 1.22], [7.366, 8.963, 3.842], [1.3, 4.684, 8.959], [0.838, 1.441, 1.712]], "Te": [[13.515, 0.251, 5.041], [8.685, 6.855, 3.309], [9.176, 7.346, 0.495], [13.978, 7.177, 2.315], [13.114, 0.047, 9.273], [6.63, 4.585, 0.428], [11.727, 2.311, 5.533], [4.307, 1.131, 0.29], [4.19, 2.574, 9.744], [2.632, 7.83, 14.287], [4.552, 5.466, 4.982], [1.904, 2.523, 14.309], [12.744, 11.63, 4.008], [13.516, 3.005, 1.8], [10.148, 7.247, 12.045], [4.545, 14.624, 6.876], [2.205, 14.545, 12.284], [4.815, 3.224, 2.047], [5.246, 8.856, 2.497], [7.337, 1.103, 8.654], [10.465, 8.066, 7.333], [0.844, 4.976, 1.203], [5.897, 0.949, 4.617], [11.166, 10.513, 8.851], [5.871, 1.643, 11.84], [5.899, 12.708, 3.436], [6.649, 8.913, 6.216], [10.729, 14.009, 2.222], [6.746, 13.819, 1.063], [12.454, 5.909, 4.346], [12.499, 2.145, 13.419], [1.495, 8.163, 3.813], [12.253, 3.746, 9.268], [6.189, 3.44, 5.998], [10.902, 12.18, 0.085], [13.263, 8.534, 13.931], [6.297, 5.523, 9.011], [9.289, 1.095, 5.124], [6.663, 8.992, 0.056], [5.023, 10.16, 9.121], [4.863, 5.229, 12.964], [11.003, 1.842, 10.959], [11.571, 9.791, 11.933], [7.571, 8.349, 11.577], [7.233, 12.105, 12.502], [4.369, 9.095, 11.652], [0.837, 10.698, 9.479], [2.779, 6.355, 10.159], [0.183, 11.168, 13.253], [14.628, 4.356, 5.26], [9.877, 5.257, 6.097], [3.897, 11.85, 14.67], [12.724, 5.732, 13.431], [2.36, 1.505, 3.692], [3.642, 12.764, 10.52], [14.179, 5.909, 7.663], [4.077, 12.007, 6.2], [0.235, 13.814, 1.11], [7.516, 11.527, 9.434], [0.766, 7.457, 11.913], [1.299, 10.65, 2.485], [12.528, 12.856, 6.71], [1.245, 14.491, 8.429], [7.751, 11.613, 6.607], [9.405, 14.224, 7.698], [11.069, 9.479, 3.742], [8.63, 11.108, 3.359], [8.768, 2.707, 2.583], [0.333, 3.235, 10.826]]}}, "structure_relaxed_by_dft": {"cubic_cell_side_angstrom": 14.817, "positions_angstrom": {"Ag": [[6.212, 6.042, 2.755], [10.642, 6.213, 10.107], [14.294, 14.503, 13.554], [11.287, 14.555, 13.095], [13.215, 12.601, 0.773], [2.515, 4.483, 3.704], [7.788, 11.606, 0.552], [6.543, 13.969, 10.565], [9.749, 3.783, 14.301], [11.279, 9.772, 0.985], [8.179, 2.676, 10.43], [3.933, 6.465, 7.594], [0.973, 1.153, 5.973], [7.884, 7.334, 7.861]], "Se": [[8.989, 4.792, 11.797], [13.08, 13.383, 11.5], [1.455, 12.266, 5.929], [9.181, 1.211, 13.897], [2.881, 8.869, 6.411], [13.917, 9.322, 6.687], [2.738, 3.79, 7.757], [11.441, 5.473, 0.606], [13.524, 7.454, 10.203], [9.761, 3.646, 8.022]], "Si": [[2.02, 1.399, 10.336], [7.081, 6.001, 11.465], [1.179, 10.266, 7.09], [13.705, 9.428, 8.988], [4.744, 11.56, 12.543], [2.087, 10.193, 0.235], [8.976, 0.743, 1.28], [7.313, 9.084, 3.872], [1.351, 4.781, 9.222], [0.76, 1.633, 1.748]], "Te": [[13.392, 0.275, 4.71], [8.837, 7.107, 3.315], [9.351, 7.697, 0.453], [13.826, 6.878, 2.703], [13.148, 0.124, 9.453], [6.966, 4.647, 0.432], [11.788, 1.966, 6.244], [4.095, 1.465, 14.782], [4.29, 2.547, 10.031], [3.03, 7.977, 14.342], [4.796, 5.443, 5.035], [1.685, 2.955, 14.544], [13.065, 11.412, 3.694], [13.261, 2.649, 1.999], [10.375, 8.048, 12.277], [4.502, 0.149, 6.64], [2.207, 14.691, 12.352], [4.895, 3.388, 1.878], [5.284, 8.733, 2.41], [7.155, 0.907, 8.611], [10.598, 7.68, 7.731], [1.13, 5.415, 1.464], [6.033, 0.843, 4.403], [11.462, 10.615, 9.117], [6.088, 1.516, 12.018], [5.537, 12.906, 3.332], [6.546, 9.145, 6.235], [10.726, 14.002, 2.263], [6.715, 14.312, 1.067], [12.91, 4.927, 4.491], [12.862, 2.236, 14.017], [1.519, 8.096, 4.113], [12.114, 3.871, 9.301], [6.144, 3.262, 6.144], [10.564, 12.329, 14.796], [13.467, 8.549, 14.577], [6.268, 5.571, 9.131], [9.328, 1.087, 5.083], [6.773, 9.065, 14.815], [5.077, 10.353, 9.256], [5.269, 5.319, 13.105], [10.967, 1.752, 10.756], [11.36, 10.691, 11.876], [7.647, 8.517, 11.696], [7.197, 12.177, 12.618], [4.328, 9.138, 11.882], [0.99, 10.649, 9.585], [2.785, 6.531, 10.322], [14.77, 10.858, 13.788], [0.52, 4.1, 5.737], [9.643, 5.464, 6.202], [3.835, 12.034, 0.008], [13.196, 5.099, 13.619], [2.477, 1.629, 3.599], [3.707, 12.852, 10.582], [14.398, 5.861, 7.754], [4.149, 12.234, 6.075], [0.712, 14.02, 1.186], [7.601, 11.578, 9.449], [0.707, 7.448, 11.998], [1.612, 10.525, 2.719], [13.009, 12.747, 6.187], [1.205, 14.702, 8.45], [7.936, 11.911, 6.643], [9.367, 14.259, 7.716], [10.937, 9.717, 3.784], [8.448, 11.33, 3.345], [9.137, 2.802, 2.711], [0.255, 3.222, 10.908]]}}, "run_times": ["melt and quench on the learned potential PET-MAD-S 1.6 (with VASP's single points, to correct its pressure), 6 runs (97 to 103 atoms): 4,272 to 6,288 s each on 4 vCPUs (AMD EPYC).", "r²SCAN+rVV10 relaxation in VASP, 6 runs (97 to 103 atoms): 893 to 1,984 s each on 16 vCPUs (AMD EPYC, Intel Xeon).", "a step, with no result, 4 runs: 112 to 10,080 s each on 16 vCPUs (AMD EPYC, Intel Xeon).", "r²SCAN+rVV10 elastic constants in VASP, 6 runs (97 to 103 atoms): 1,228 to 2,402 s each on 16 vCPUs (AMD EPYC, Intel Xeon).", "HSE06 levels in VASP, 4 runs (97 to 103 atoms): 211 to 272 s each on 16 vCPUs (AMD EPYC, Intel Xeon).", "r²SCAN optical spectrum in VASP, 4 runs (97 to 103 atoms): 607 to 902 s each on 16 vCPUs (AMD EPYC, Intel Xeon)."]}